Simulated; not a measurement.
{"formula": "Rb2Tl3InCl6", "space_group": "C2/m", "property": "refractive index and optical absorption", "method": {"name": "r²SCAN+rVV10 by independent particles, moved to HSE06's gap, without excitons, local fields, phonons or spin–orbit coupling", "program": "dft", "known_error": "In our tests on 54 crystals with direct gaps over 1.2 eV, it missed the refractive index measured below the gap by 3% on average, while Abbe numbers were about a quarter too high, and absorption near the edge was often only half the measured."}, "notes": ["If p, d or f levels of Tl form a band edge, spin–orbit coupling mixes them, which can shrink the spread between polarisations.", "The onsets share the error of HSE06's gap. In our tests on 150 semiconductors to which it gave 1 to 4 eV, HSE06 missed the measured gap by 0.3 eV on average, and was up to about 1 eV too narrow in ionic ones.", "In our tests on five halides of Tl or Pb, HSE06's gap with the coupling was 0.4 to 1.0 eV narrower than the measured one.", "Coordinates of k are in the reciprocal axes of the conventional cell.", "The remaining notes are on the crystal's structure and ground state.", "Without spin–orbit coupling, the gap in r²SCAN+rVV10 of a halide of Tl or Pb is typically about 10% too narrow.", "With spin–orbit coupling a gap in r²SCAN+rVV10 is usually too narrow, so it needn't be nearer the real one than the gap without."], "caution": "Some of these results are doubtful; see the notes after them.", "values": {"refractive_index_at_long_wavelengths": 1.93, "electronic_permittivity": 3.72, "refractive_index_at_589_nm": 2.01, "birefringence_at_long_wavelengths": 0.002, "birefringence_at_589_nm": 0.006, "abbe_number": 15, "onset_of_direct_absorption_at_1_per_μm_eV": 3.23, "onset_above_band_gap_eV": 0.04, "onset_of_direct_absorption_at_10_per_μm_eV": 4.01, "direct_absorption_at_589_nm_per_μm": 0, "efficiency_of_an_ideal_solar_cell_0.5_μm_thick_by_direct_absorption_percent": 2.6}, "structure": {"cell": {"a": 19.768, "b": 4.541, "c": 9.071, "beta": 103.33}, "sites": [["Rb", "4i", 0.3346, 0, 0.1702], ["Tl", "2a", 0, 0, 0], ["Tl", "4i", 0.3329, 0, 0.6671], ["In", "2c", 0, 0, 0.5], ["Cl", "4i", 0.1657, 0, 0.0839], ["Cl", "4i", 0.1644, 0, 0.5775], ["Cl", "4i", 0.498, 0, 0.7475]], "relaxed_in": "r²SCAN+rVV10", "starting_structure": "a calculated one from the Alexandria database"}, "ground_state": {"method": "r²SCAN+rVV10", "program": "dft", "energy_above_hull_meV_per_atom": 56, "magnetic_order": "none"}, "notes_on_the_results": {"notes": ["Every transition is moved up by 0.54 eV, which makes the least direct gap 3.23 eV, as in HSE06. The band gap in HSE06 is 3.19 eV, and without phonons nothing is absorbed between the two.", "The transition across r²SCAN+rVV10's least direct gap, at the zone-boundary point k = (0.5, 0.5, 0), is allowed: its Kane energy 2|p|²/m is 1.86 eV, as a mean over polarisations.", "Some polarisation reaches 1 per μm at 3.23 eV, and at 3.46 eV all of them do, a spread of 0.22 eV. The first polarisation lies along b and the last perpendicular to the bc plane, 90° apart.", "Up to 10 eV, the mean ε₂, smoothed by 0.1 eV, has peaks of 2.3 at 4.3 eV, 5.9 at 6.2 eV, 5.3 at 6.7 eV and 4.2 at 8.3 eV.", "Sunlight (AM1.5G) offers 1.1 mA/cm² above the band gap of 3.19 eV, of which a film 500 nm thick on a mirror, with no reflection at its front, absorbs 1.0. With only the radiative loss of a perfect absorber with that gap, a film's efficiency would be 2.6%.", "Spin–orbit coupling, which is left out, narrows the least direct gap by 0.13 eV, and may move the onsets by as much."]}, "run_times": {"this_property": ["HSE06 single point with band energies (12 atoms, 30 k-points, bands at 5 k-points): 37 s on 16 vCPUs (Intel Xeon).", "r²SCAN+rVV10 single point with independent-particle optics (12 atoms, 36 k-points, 125 bands, k·p interpolation between the k-points): 92 s on 4 vCPUs (Intel Xeon).", "r²SCAN+rVV10 single point with independent-particle optics (12 atoms, 36 k-points, 1 k-point for the optics, 29 empty bands): 56 s on 4 vCPUs (Intel Xeon).", "Together these used 20 vCPU-minutes."]}}